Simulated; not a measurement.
{"formula": "Y3Ni3Ir", "space_group": "Cmcm", "property": "Bader charges", "method": {"name": "r²SCAN, with Bader's analysis of the density", "program": "our DFT code", "known_error": "In our tests on over 100 crystals, our DFT code's and VASP's mean charges of an element differed by 0.01 e in the median, and by about 0.3 e at most, in perchlorates, where our DFT code's match a calculation with all the electrons."}, "notes": ["Sites are numbered by element in the order of the structure's list, and are given only where an element's atoms differ by 0.05 e or more.", "A Bader charge is not an oxidation state: in a salt it's usually smaller, and in an alloy it also counts how the atoms share the space.", "Our own script averages the atoms' charges, and gives any maximum of the density on a bond between two like atoms of a non-metal or metalloid to those atoms.", "Electrons between the atoms, as in an electride, count as an atom's unless the density has a maximum there.", "The values leave out spin–orbit coupling."], "values": {"mean_charges_e": {"Y": 1.55, "Ni": -1.02, "Ir": -1.6}, "charges_of_unlike_sites_e": {"Ni1": -1.53, "Ni2": -0.77}, "mean_basin_volumes_Å3": {"Y": 16.0, "Ni": 18.8, "Ir": 25.9}}, "structure": {"cell": {"a": 4.224, "b": 9.614, "c": 12.836}, "sites": [["Y", "4c", 0, 0.0107, 0.25], ["Y", "8f", 0, 0.2794, 0.6011], ["Ni", "4c", 0, 0.3081, 0.25], ["Ni", "8f", 0, 0.4307, 0.0873], ["Ir", "4a", 0, 0, 0]], "relaxed_in": "r²SCAN", "starting_structure": "a calculated one from the Alexandria database"}, "ground_state": {"method": "r²SCAN", "program": "our DFT code", "energy_above_hull_meV_per_atom": 57, "magnetic_order": "none"}, "run_times": {"this_property": ["Our DFT code, r²SCAN single point with Bader charges (14 atoms, 384 k-points): 16 s on 16 vCPUs (AMD EPYC)."]}}